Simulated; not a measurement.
{"formula": "Se2S", "space_group": "P2_1", "property": "infrared spectrum", "method": {"name": "r²SCAN+rVV10, from the harmonic vibrations at Γ and the Born charges, with the response to a field in r²SCAN", "program": "dft", "known_error": "In our tests of r²SCAN on 200 measured infrared and Raman lines of 41 crystals, half of the frequencies were within 1.6% and nine in ten within 7%, soft ones worst, but no intensity was compared with a measurement."}, "notes": ["By symmetry, the optical modes are 8A + 7B, seen in both Raman and infrared spectra.", "Only a few kinds of bond are examined in naming a mode's motion, so it may also stretch others.", "The lines are at their harmonic, transverse frequencies. Stability away from Γ wasn't calculated. Intensities are areas, averaged over directions and for a mole of the formula as it's written. A relative one has the largest as 100. Brackets give the direction of the field that is absorbed. Only the main shares of the kinetic energy are given.", "The remaining notes are on the crystal's structure and ground state.", "The gap in r²SCAN+rVV10 is typically 20 to 30% too narrow, by our tests."], "caution": "The crystal's structure or ground state is in some doubt; see the notes after the results.", "structure": {"cell": {"a": 4.089, "b": 8.247, "c": 4.764, "beta": 89.32}, "sites": [["Se", "2a", -0.0172, 0, 0.4269], ["Se", "2a", 0.3748, 0.6044, 0.2187], ["S", "2a", -0.0367, 0.197, 0.1092]], "relaxed_in": "r²SCAN+rVV10", "starting_structure": "a calculated one from the Alexandria database"}, "values": {"infrared_active_lines": 15, "strongest_line_cm-1": 329, "its_intensity_km_per_mol": 61.0, "total_intensity_km_per_mol": 149, "highest_polar_longitudinal_frequency_cm-1": 352, "lines": [{"frequency_cm-1": 29, "symmetry": "A (∥ b)", "relative_intensity": 0, "raman_active": true, "kinetic_energy": "Se 82%, S 18%"}, {"frequency_cm-1": 36, "symmetry": "A (∥ b)", "relative_intensity": 1, "raman_active": true, "kinetic_energy": "Se 84%, S 16%"}, {"frequency_cm-1": 65, "symmetry": "B (⊥ b)", "relative_intensity": 0, "raman_active": true, "kinetic_energy": "Se 87%"}, {"frequency_cm-1": 98, "symmetry": "A (∥ b)", "relative_intensity": 2, "raman_active": true, "kinetic_energy": "Se 82%, S 18%"}, {"frequency_cm-1": 98, "symmetry": "B (⊥ b)", "relative_intensity": 21, "raman_active": true, "kinetic_energy": "Se 80%, S 20%"}, {"frequency_cm-1": 154, "symmetry": "B (⊥ b)", "relative_intensity": 9, "raman_active": true, "kinetic_energy": "Se 84%, S 16%"}, {"frequency_cm-1": 159, "symmetry": "A (∥ b)", "relative_intensity": 4, "raman_active": true, "kinetic_energy": "Se 88%"}, {"frequency_cm-1": 182, "symmetry": "A (∥ b)", "relative_intensity": 2, "raman_active": true, "kinetic_energy": "S 68%, Se 32%"}, {"frequency_cm-1": 182, "symmetry": "B (⊥ b)", "relative_intensity": 52, "raman_active": true, "kinetic_energy": "S 67%, Se 33%"}, {"frequency_cm-1": 233, "symmetry": "A (∥ b)", "relative_intensity": 4, "raman_active": true, "kinetic_energy": "Se 100%"}, {"frequency_cm-1": 234, "symmetry": "B (⊥ b)", "relative_intensity": 19, "raman_active": true, "kinetic_energy": "Se 99%"}, {"frequency_cm-1": 328, "symmetry": "A (∥ b)", "relative_intensity": 12, "raman_active": true, "kinetic_energy": "S 76%, Se 24%", "motion": "stretches Se–S"}, {"frequency_cm-1": 329, "symmetry": "B (⊥ b)", "relative_intensity": 100, "raman_active": true, "kinetic_energy": "S 75%, Se 25%", "motion": "stretches Se–S"}, {"frequency_cm-1": 349, "symmetry": "A (∥ b)", "relative_intensity": 0, "raman_active": true, "kinetic_energy": "S 75%, Se 25%", "motion": "stretches Se–S"}, {"frequency_cm-1": 350, "symmetry": "B (⊥ b)", "relative_intensity": 18, "raman_active": true, "kinetic_energy": "S 74%, Se 26%", "motion": "stretches Se–S"}]}, "ground_state": {"method": "r²SCAN+rVV10", "program": "dft", "energy_above_hull_meV_per_atom": 41, "magnetic_order": "none"}, "notes_on_the_results": {"notes": ["The Born charges, as means over directions and each element's atoms, are 0.35 for Se and −0.69 for S. A line's dipole needn't follow from the mean Born charges, since their principal values run from −0.75 to 1.82 for Se and from −1.23 to 0.01 for S.", "The remaining notes are on the crystal's structure and ground state.", "Another structure of this formula, one built by analogy with a form of TeSe₂, in space group C2, lies 6 meV per atom below the crystal."]}, "run_times": {"this_property": ["r²SCAN+rVV10 finite-difference Γ-point phonons with their ground state (6 atoms, 108 k-points): 54 s on 16 vCPUs (AMD EPYC).", "r²SCAN DFPT permittivity and Born charges with their ground state (6 atoms, 108 k-points, further k-points of its own for the field's response): 41 s on 16 vCPUs (AMD EPYC).", "Together these used 25 vCPU-minutes."]}}